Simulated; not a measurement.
{"fragment": "chain-C6", "formula": "C6", "abbreviations": {"chain-C6": "a chain of bare carbon atoms, C6"}, "face": "IrAl(110)", "about": "Part of a survey of atoms and small clusters of C, B, Si and P, some with N or O, which a precursor or co-reactant might leave in the thermal atomic layer deposition of IrAl on itself. The slab was cut from the crystal at rev-vdW-DF2's lattice (a = 3.006 Å), and is 6.5 Å thick, with its lowest 50% of atoms held and Al and Ir outermost. In rev-vdW-DF2 it had the lowest surface energy, by only 1 to 3%, of 8 endings of 5 low-index faces that aren't polar, each in its smallest cell, at chemical potentials midway between those of the film's equilibria with its two neighbouring solids. In rev-vdW-DF2's tests of this slab with Cl, CO and an adatom, a finer k-mesh than the energies' moved an energy of adsorption by up to 0.04 eV (2.2%), a wider cell (where the site was the same) by 0.02 eV (1.0%), and more held layers by 0.08 eV (4.1%), where the percentages are of those energies' mean size.", "method": "Plane-wave PAW DFT. rev-vdW-DF2 made the structures and vibrations, from starts that learned potentials proposed, and r²SCAN+rVV10, optB88-vdW and RPBE are single points on those structures. optB88-vdW is close kin to rev-vdW-DF2, so their agreement shows little, and RPBE has no dispersion, so it binds large fragments too weakly. A star marks what is adsorbed. Each fragment is alone in its cell on a clean face, where a film that grows is crowded and rough. Energies are electronic, with no zero-point energy unless they say so. The slab is Al32Ir32, with its lowest 32 atoms held, in a cell of 1.02 nm² by 22.5 Å, with a dipole correction. Its k-mesh is 2×2 shifted for structures and 3×3 for energies, which are extrapolated from a Gaussian smearing of 0.2 eV. Each energy had a search for lower electronic states. rev-vdW-DF2's also tested for a magnet, and the other methods have spin only where it found one. Free molecules and solids were relaxed in rev-vdW-DF2 too, in cells and meshes of their own, and each method has one cutoff for them and the slab. Atoms count as bonded within 1.22 times the sum of their covalent radii plus 0.1 Å, and hollows of different stacking aren't told apart. Wavenumbers are with the slab held still, so by the reduced mass the stretch of a bond to one of its atoms is too low, by up to about half where that atom is much the lighter.", "search": "The learned potential PET-MAD relaxed 112 starts, which were made by docking it at random sites. It then tried 96 changes to the lowest. Another learned potential relaxed 144 more starts. DFT relaxed 5 of the proposed structures.", "known_errors": ["Against 9 binding energies of H, O and small molecules on Ru, Rh and Ir, derived from measurements, the mean absolute error was 0.33 eV (29% of the mean size) in rev-vdW-DF2, 0.49 (43%) in r²SCAN+rVV10, 0.33 (29%) in optB88-vdW and 0.29 (25%) in RPBE. In rev-vdW-DF2, all of them were too strong. RPBE's error is mostly that of NH₃ and two alkanes, which it binds too weakly or not at all. In rev-vdW-DF2, 7 differences between them of over 0.2 eV (0.61 on average) were 25% off, and 100% had the right sign. So rev-vdW-DF2 missed our pass mark (0.2 eV and 25%, with differences under 50% off and 85% right in sign). Trends between faces are barely tested. No measured case had a halogen, a precursor or a large ligand, or was on Mo or a compound.", "No measured case had B, Si, P, a bare cluster or a C–C scission, and the error in an energy of formation grows with each atom.", "A random 75 early fragments were searched again, about three times as hard and from another seed. In rev-vdW-DF2 that found a state over 0.1 eV lower (3% of a mean formation energy) in 6 of them, by at most 0.8 eV. The larger ones among them had had about 50 to 65 starts on PET-MAD, where later ones have 112."], "first_starts_that_became_something_else_on_PET-MAD": {"ring-C6*": 4, "CCC(C)CC*": 1}, "formation_energy_eV": {"reaction": "6 CH4(g) → chain-C6* + 12 H2(g)", "rev-vdW-DF2": 11.46, "r²SCAN+rVV10": 12.52, "optB88-vdW": 11.49, "RPBE": 13.06, "range": "1.60 eV, 13% of their mean size (1.06 eV without RPBE)", "signs": "agree"}, "formation_energy_per_atom_eV": {"rev-vdW-DF2": 1.91, "r²SCAN+rVV10": 2.09, "optB88-vdW": 1.92, "RPBE": 2.18}, "in_rev-vdW-DF2": {"bonded": "C to 1 Al and 2 Ir (×2); C to 1 Ir (×2)", "bonds_to_the_slab_Å": {"C1–Ir(s)": [2.03, 2.29], "C1–Al(s)": [2.21], "C2–Ir(s)": [2.33], "C5–Ir(s)": [2.33], "C6–Ir(s)": [2.03, 2.29], "C6–Al(s)": [2.21]}, "own_bonds_Å": {"C1–C2": 1.31, "C2–C3": 1.35, "C3–C4": 1.26, "C4–C5": 1.35, "C5–C6": 1.31}, "bader_charge_e": -1.57, "bader_charges_e": {"C1": -0.5, "C2": -0.25, "C3": -0.03, "C4": -0.03, "C5": -0.25, "C6": -0.5}, "work_function_eV": {"clean": 5.22, "with_it": 5.23}, "d_band_centre_of_the_bonded_atoms_when_clean_eV": -1.69, "largest_move_of_a_slab_atom_Å": 0.27, "wavenumbers_cm-1": "90 190 214 228 286 291 296 329 334 399 419 425 433 788 1128 1649 1811 1920", "poses_and_their_eV_above_it_on_the_structures_mesh": [["C to 1 Al and 2 Ir (×2); C to 1 Ir (×2)", 0.0], ["C to 1 Al and 2 Ir (×2); C to 1 Ir", 0.09], ["C to 1 Al and 2 Ir (×2); C to 1 Ir (×2)", 0.11], ["C to 2 Al and 1 Ir (×2); C to 1 Ir (×2)", 0.14], ["C to 2 Al and 1 Ir (×2); C to 2 Al (×2); C to 1 Al and 1 Ir (×2)", 0.22]], "structure_Å": "C1 0.00 0.00 1.34; C2 -0.56 -1.03 1.91; C3 -1.08 -2.12 2.52; C4 -1.81 -3.15 2.52; C5 -2.66 -4.00 1.91; C6 -3.44 -4.87 1.33; Al(s) 1.43 -0.99 -0.03; Ir(s) 0.30 1.43 -0.07; Ir(s) -1.45 -0.83 -0.22; Ir(s) -3.14 -3.22 -0.22; Al(s) -2.04 -5.89 -0.03; Ir(s) -4.69 -5.63 -0.07"}, "run_times": ["a search for a fragment's poses with the learned potential PET-MAD (70 atoms): 443 s on 16 vCPUs (AMD EPYC).", "relaxations with a learned potential, and not DFT (70 atoms): 11 s on one shared H100.", "rev-vdW-DF2 relaxation of a slab, 6 runs (64 to 70 atoms): 18 to 117 s each on 16 vCPUs (AMD EPYC, Intel Xeon).", "rev-vdW-DF2 single point on a slab, with a search for lower electronic states, 4 runs (64 to 70 atoms): 18 to 461 s each on 16 vCPUs (AMD EPYC, Intel Xeon).", "r²SCAN+rVV10 single point on a slab, with a search for lower electronic states, 2 runs (64 to 70 atoms): 67 to 114 s each on 16 vCPUs (AMD EPYC).", "optB88-vdW single point on a slab, with a search for lower electronic states, 2 runs (64 to 70 atoms): 24 to 34 s each on 16 vCPUs (AMD EPYC).", "RPBE single point on a slab, with a search for lower electronic states, 2 runs (64 to 70 atoms): 18 to 24 s each on 16 vCPUs (AMD EPYC).", "rev-vdW-DF2 force constants of an adsorbate by finite differences in the DFT code (70 atoms): 723 s on 16 vCPUs (Intel Xeon)."]}